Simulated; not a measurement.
{"formula": "BiAsO4", "space_group": "P2_1/c", "property": "Seebeck coefficient against doping and temperature", "of": {"carriers": "electrons"}, "method": {"name": "Boltzmann equation at a constant relaxation time, on HSE06's bands with spin–orbit coupling, as our own script fitted them to its levels and r²SCAN's", "program": "The DFT code and BoltzTraP2 26.3.1", "known_error": "In our only tests with gaps over 1 eV in r²SCAN, on three oxides and TiCoSb, whose gaps reach 2.2 eV, it fell short of all 14 measured coefficients, typically by a third."}, "notes": ["BoltzTraP2 interpolated the bands from 291 k-points that symmetry leaves distinct, and misses further points near the edges by about 1 meV.", "Each mass is that of one parabolic band with as many electrons and the same conductivity or Seebeck coefficient.", "The values without an axis are for grains of all orientations side by side. In so low a symmetry the axes are the conductivity's principal ones, which are found anew at each doping and temperature.", "While one sign of carrier conducts, the coefficient depends on how the relaxation time changes with energy, and not on its length. The second set of values has scattering in proportion to the density of states, which in doped crystals missed measurements by more, nearly always falling short, and sometimes had the wrong sign.", "The highest power factor is sought among the dopings of 10¹⁷ to 10²¹ per cm³ that give the coefficient the carriers' own sign, and leave the Fermi level within 0.5 eV of the gap.", "Doping only moves the Fermi level in the static crystal's bands, which is crude at 10²¹ per cm³. Phonon drag and polarons are left out, and whether the crystal can be so doped or so heated isn't calculated.", "The remaining notes are on the crystal's structure and ground state.", "With spin–orbit coupling a gap in r²SCAN is usually too narrow, so it needn't be nearer the real one than the gap without."], "values": {"net_doping_per_cm3": [1e+18, 1e+19, 1e+20, 1e+21], "seebeck_coefficient_microvolt_per_K": {"300 K": [-567, -370, -186, -61], "600 K": [-666, -468, -274, -102], "900 K": [-715, -517, -320, -134]}, "seebeck_coefficient_with_scattering_by_density_of_states_microvolt_per_K": {"300 K": [-504, -308, -123, -19], "600 K": [-595, -397, -204, -47], "900 K": [-650, -452, -257, -79]}, "seebeck_coefficient_by_axis_microvolt_per_K": {"best conducting": {"300 K": [-567, -370, -187, -64], "600 K": [-668, -470, -277, -104], "900 K": [-716, -518, -321, -132]}, "second": {"300 K": [-563, -366, -189, -64], "600 K": [-664, -466, -273, -103], "900 K": [-715, -517, -320, -134]}, "third": {"300 K": [-572, -375, -183, -51], "600 K": [-663, -465, -270, -97], "900 K": [-714, -516, -320, -137]}}, "conductivity_over_relaxation_time_1e18_per_ohm_m_s": {"300 K": [0.024, 0.24, 2.3, 18], "600 K": [0.02, 0.2, 1.9, 15], "900 K": [0.016, 0.16, 1.5, 13]}, "conductivity_over_relaxation_time_by_axis_1e18_per_ohm_m_s": {"best conducting": {"300 K": [0.037, 0.36, 3.5, 28], "600 K": [0.031, 0.31, 3.0, 24], "900 K": [0.024, 0.24, 2.4, 20]}, "second": {"300 K": [0.018, 0.18, 1.7, 13], "600 K": [0.015, 0.15, 1.4, 11], "900 K": [0.012, 0.12, 1.1, 9.1]}, "third": {"300 K": [0.017, 0.17, 1.7, 13], "600 K": [0.015, 0.15, 1.4, 11], "900 K": [0.011, 0.11, 1.1, 8.9]}}, "fermi_level_above_the_conduction_band_bottom_eV": {"300 K": [-0.11, -0.05, 0.03, 0.16], "600 K": [-0.27, -0.16, -0.03, 0.14], "900 K": [-0.47, -0.29, -0.11, 0.1]}, "conductivity_mass_in_electron_masses": {"300 K": [1.2, 1.2, 1.2, 1.6], "600 K": [1.4, 1.4, 1.5, 1.8], "900 K": [1.8, 1.8, 1.8, 2.3]}, "seebeck_mass_in_electron_masses": {"300 K": [1.8, 1.8, 1.8, 2.1], "600 K": [1.9, 1.9, 1.9, 1.8], "900 K": [1.9, 1.9, 1.9, 1.7]}, "highest_power_factor_over_relaxation_time_1e10_W_per_m_K2_s": {"300 K": 9.2, "600 K": 20, "900 K": 25}, "doping_at_that_power_factor_per_cm3": {"300 K": 3e+20, "600 K": 4e+20, "900 K": 5e+20}, "seebeck_coefficient_at_that_power_factor_microvolt_per_K": {"300 K": -119, "600 K": -164, "900 K": -182}, "gap_of_these_bands_eV": 4.3}, "structure": {"cell": {"a": 6.744, "b": 7.206, "c": 8.301, "beta": 126.66}, "sites": [["Bi", "4e", 0.1971, 0.1323, 0.2824], ["As", "4e", 0.3137, 0.6636, 0.202], ["O", "4e", 0.1347, 0.6433, 0.6124], ["O", "4e", 0.1629, 0.5035, 0.2372], ["O", "4e", 0.3599, 0.6018, 0.0267], ["O", "4e", 0.3878, 0.2076, 0.1084]], "relaxed_in": "r²SCAN", "starting_structure": "a measured one from the Crystallography Open Database"}, "ground_state": {"method": "r²SCAN", "program": "dft", "energy_above_hull_meV_per_atom": 0, "magnetic_order": "none"}, "notes_on_the_results": {"notes": ["The bands are r²SCAN's, corrected by a fit to HSE06's own levels at 36 k-points. Near the edges the fit misses a point that is left out of it by about 7 meV, on average.", "The bands have a gap of 4.30 eV, against a gap of 3.47 eV in r²SCAN with spin–orbit coupling.", "Within 0.3 eV of their bottom, the conduction bands have minima at the zone-boundary point k = (0.5, 0.5, 0) (one valley, shared by 2 bands). Here k is in the reciprocal axes of the conventional cell. Valleys with a barrier of under 15 meV between them count as one.", "The remaining notes are on the crystal's structure and ground state.", "Without spin–orbit coupling, a wide gap in r²SCAN of an oxide of Bi is typically within about 10% of the measured edge of absorption."]}, "run_times": {"this_property": ["r²SCAN+SOC single point with band energies, 9 runs (24 atoms, 36 k-points): from 19 s (bands at 6 k-points) to 60 s (bands at 55 k-points) on 16 vCPUs (AMD EPYC), summing to 6.0 min.", "Gaussian-process model of a hybrid's correction to the bands, 3 runs: 2 to 3 s each on 4 vCPUs (AMD EPYC), summing to 7 s.", "HSE06+SOC single point with band energies, 4 runs (24 atoms, 12 k-points, light settings): from 67 s (bands at 6 k-points) to 83 s (bands at 9 k-points) on 32 vCPUs (AMD EPYC), summing to 5.0 min.", "BoltzTraP2, band interpolation and Boltzmann transport (24 atoms, 16 bands, 291 irreducible k-points): 7 s on 4 vCPUs (AMD EPYC).", "BoltzTraP2, band interpolation and search for valleys (24 atoms, 16 bands, 291 irreducible k-points): 3 s on 4 vCPUs (AMD EPYC).", "Together these used 4.3 vCPU-hours."]}}